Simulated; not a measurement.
{"formula": "Ra4Cu2Sc2O9", "space_group": "Fmmm", "property": "electric field gradients and quadrupole couplings", "method": {"name": "r²SCAN+U (U = 3 eV on Cu)", "program": "dft", "known_error": "In our tests on 74 crystals, none a known magnet or with a U, 83 quadrupole couplings lay typically 10% from the measured ones, but small ones can be far off, and in four salts with nearly degenerate d orbitals Fe's Mössbauer splittings were mostly 1.6 to 3 times too large."}, "notes": ["The gradients are for atoms at rest. Vzz is the tensor's principal value of largest size. A coupling is the size of eQVzz/h, for the isotope's tabulated quadrupole moment Q (Stone, IAEA, INDC(NDS)-0833, 2021). A site's number counts its element's sites in the structure's order.", "We haven't compared a gradient at Ra with measurement, so the known error doesn't cover it.", "The gradients are those of the magnetic state, whose order, uneven filling of the orbitals or slight distortion can give a site a gradient or an asymmetry that the structure's symmetry forbids. Where it makes a site's atoms differ, the largest is given. An NQR line leaves out the hyperfine field of that order, which would split it.", "The values leave out spin–orbit coupling.", "The remaining notes are on the crystal's structure and ground state.", "Nearly all the compounds of Ra from which the hull is built are copies of like elements' compounds, so a missing competing phase is likelier than usual.", "In our tests on ten oxides and oxychlorides of divalent Cu, the gap in r²SCAN with a U missed measured ones by 0.4 eV on average, and was from 1.0 too narrow to 0.4 too wide.", "r²SCAN+U can choose the wrong magnetic order, or give one to a crystal that really has none."], "caution": "Some of these results are doubtful; see the notes after them.", "values": {"sites": {"Ra": {"Vzz_1e21_V_per_m2": 29.5, "asymmetry": 0.82}, "Cu": {"Vzz_1e21_V_per_m2": 7.19, "asymmetry": 0.59, "Vzz_axis": "along b (towards a neighbouring O)", "isotope": "63Cu", "quadrupole_coupling_size_MHz": 38.2, "highest_NQR_line_MHz": 20.2}, "Sc": {"Vzz_1e21_V_per_m2": 4.85, "asymmetry": 0.25, "isotope": "45Sc", "quadrupole_coupling_size_MHz": 25.8, "highest_NQR_line_MHz": 5.5}, "O1": {"Vzz_1e21_V_per_m2": 17.9, "asymmetry": 0.36, "isotope": "17O", "quadrupole_coupling_size_MHz": 11.1, "highest_NQR_line_MHz": 3.25}, "O2": {"Vzz_1e21_V_per_m2": -0.84, "asymmetry": 0.32, "isotope": "17O", "quadrupole_coupling_size_MHz": 0.518, "highest_NQR_line_MHz": 0.152}, "O3": {"Vzz_1e21_V_per_m2": 0.38, "asymmetry": 0.74, "isotope": "17O", "quadrupole_coupling_size_MHz": 0.236, "highest_NQR_line_MHz": 0.065}, "O4": {"Vzz_1e21_V_per_m2": 6.25, "asymmetry": 0.27, "isotope": "17O", "quadrupole_coupling_size_MHz": 3.87, "highest_NQR_line_MHz": 1.14}}}, "structure": {"cell": {"a": 8.401, "b": 8.477, "c": 15.976}, "sites": [["Ra", "16n", 0.247, 0, 0.1302], ["Cu", "8h", 0, 0.2237, 0], ["Sc", "8c", 0, 0.25, 0.25], ["O", "4a", 0, 0, 0], ["O", "8f", 0.25, 0.25, 0.25], ["O", "8i", 0, 0, 0.2449], ["O", "16m", 0, 0.2327, 0.3882]], "relaxed_in": "r²SCAN+U (U = 3 eV on Cu)", "starting_structure": "a guess, made by putting other elements into another crystal's structure, with its cell estimated from like compounds, by learned potentials and a fit to DFT's volumes"}, "ground_state": {"method": "r²SCAN+U", "program": "dft", "energy_above_hull_meV_per_atom": 0, "magnetic_order": "antiferromagnetic"}, "notes_on_the_results": {"notes": ["By Löwdin's projections, Cu's d orbitals hold 9.37 electrons, and dxy + dx²−y² − (dxz + dyz)/2 − dz² is +0.13, with z along the axis of Vzz. These counts move charge from anions to cations, so they compare only between sites with like neighbours, and to about 0.03 electron. A positive imbalance makes Vzz more positive, but uneven p orbitals, which aren't counted, often outweigh it.", "Where the asymmetry is near 1, Vzz's sign and axis say little.", "The remaining notes are on the crystal's structure and ground state.", "The electrons with a U may settle in several states, and this is the lowest that a search found in this cell."]}, "run_times": {"this_property": ["r²SCAN+U single point with electric field gradients (34 atoms, 80 k-points, spin-polarised): 3.3 min on 16 vCPUs (Intel Xeon).", "r²SCAN+U single point (34 atoms, 80 k-points, spin-polarised): 4.9 min on 16 vCPUs (Intel Xeon).", "Together these used 2.2 vCPU-hours."]}}